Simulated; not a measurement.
{"formula": "MgVO3", "space_group": "P-1", "property": "a calculation that gave no result", "of": {"calculation": "magnetocrystalline anisotropy", "settings": {"functional": "r2SCAN", "self-consistent": false}}, "method": {"name": "magnetocrystalline anisotropy, for the crystal as relaxed in r²SCAN+U (U = 1 eV on V)", "program": "dft"}, "notes": ["The remaining notes are on the crystal's structure and ground state.", "r²SCAN+U can choose the wrong magnetic order, or give one to a crystal that really has none.", "A U can give moments to a compound with one d electron that really has none, as it does the metal SrVO₃, and VO₂, whose ions really pair.", "With a U, an order of the d orbitals can distort a crystal far more than it really does."], "caution": "The crystal's structure or ground state is in some doubt; see the notes after the results.", "structure": {"cell": {"a": 4.932, "b": 5.026, "c": 5.396, "alpha": 62.42, "beta": 64.35, "gamma": 61.22}, "sites": [["Mg", "2i", 0.1502, 0.1413, 0.0672], ["V", "2i", 0.3569, 0.3367, 0.4475], ["O", "2i", 0.0754, 0.4436, 0.2646], ["O", "2i", 0.27, 0.9363, 0.7389], ["O", "2i", 0.4664, 0.723, 0.2611]], "relaxed_in": "r²SCAN+U (U = 1 eV on V)", "starting_structure": "a calculated one from the Alexandria database"}, "ground_state": {"method": "r²SCAN+U", "program": "dft", "energy_above_hull_meV_per_atom": 22, "magnetic_order": "antiferromagnetic"}, "notes_on_the_results": {"notes": ["The anisotropy is not settled, since second variation couldn't be solved, and self-consistent runs alone aren't made for an order of so low a symmetry. The finest k-mesh has 80 points, with a smearing of 0.05 eV.", "The remaining notes are on the crystal's structure and ground state.", "The crystal's relaxation began in space group R-3 with 10 atoms in the primitive cell, and didn't keep that symmetry.", "The crystal lies 22 meV per atom above another structure of this formula, one from the Materials Project in space group Cmcm.", "Against the structure on which the magnetic orders were first compared, the lowest one's relaxation strains the crystal by up to 2.5% and shifts atoms by up to 0.08 Å."]}, "run_times": {"this_calculation": ["r²SCAN single point with force-theorem magnetic anisotropy, stopped by an error (20 atoms, 60 k-points, spin-polarised): 55 s on 16 vCPUs (AMD EPYC).", "r²SCAN single point, 2 runs (20 atoms, spin-polarised): 27 s (60 k-points) and 38 s (80 k-points) on 16 vCPUs (AMD EPYC).", "pymatgen, Ewald sums of magnetic dipoles: 1 s on 4 vCPUs (Intel Xeon).", "Together these used 32 vCPU-minutes."]}}